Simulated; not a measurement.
{"formula": "NaSc(SeO3)2", "space_group": "Pnma", "property": "the band gap in LAK, TASK, mTASK or HLE17, semilocal stand-ins for a hybrid", "method": {"name": "a meta-GGA made for gaps, starting from the crystal as relaxed in r²SCAN", "program": "VASP 6.6.1", "settings": {"functional": "HLE17"}, "run_in": "HLE17", "in_general": "Each meta-GGA is self-consistent on the ground state's structure and magnetic order, without spin–orbit coupling. Against measured gaps, our mean signed errors for s–p semiconductors and for insulators over 4.5 eV were: TASK +0.1 and −0.5 eV, mTASK +0.4 and +0.5, LAK −0.2 and −2.4, HLE17 −0.3 and −1.7, and r²SCAN −0.6 and −2.5. All were low for oxides with empty d shells, and TASK averaged −0.7 in oxides and fluorides. VASP gives the levels, and our own scripts find the band edges. Any check in GPAW calls Libxc through a wrapper of our own for LAK and HLE17, and makes some of its PAW files afresh.", "caveats": ["HLE17's authors scaled its exchange and correlation empirically, partly to match semiconductors' measured band gaps, and this crystal may have been among those used."]}, "structure": {"cell": {"a": 12.793, "b": 5.497, "c": 8.149}, "sites": [["Na", "4c", 0.1073, 0.25, 0.0129], ["Sc", "4c", 0.4008, 0.25, 0.2008], ["Se", "4c", 0.2081, 0.25, 0.4952], ["Se", "4c", 0.4293, 0.25, 0.7826], ["O", "4c", 0.336, 0.25, 0.4383], ["O", "4c", 0.476, 0.25, 0.9766], ["O", "8d", 0.0037, 0.5131, 0.1974], ["O", "8d", 0.2102, 0.0079, 0.625]], "relaxed_in": "r²SCAN", "starting_structure": "a measured one from the Crystallography Open Database"}, "values": {"band_gap_in_HLE17_in_eV": 4.35, "excess_of_the_least_direct_gap_over_the_band_gap_in_HLE17_in_eV": 0}, "notes_on_the_results": {"notes": ["Band gap in HLE17, by VASP, on the structure that r²SCAN gave: 4.35 eV, direct, at Γ.", "Band gap in r²SCAN itself, by our DFT code in the ground state: 4.32 eV, indirect, from Γ to the zone-boundary point k = (0, 0, 0.5). Here k is in the reciprocal axes of the conventional cell."]}, "run_times": {"this_calculation": ["VASP, HLE17 ground state and band-edge search (40 atoms, 24 k-points): 36 min on 16 vCPUs (AMD EPYC)."]}}